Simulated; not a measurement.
{"material": "LaPd₃ on c-BN(001)", "family": "contacts to nitride semiconductors", "design": {"semiconductor": "c-BN", "face": "(001)", "contact": "LaPd3"}, "name": "LaPd₃ on c-BN(001)", "semiconductor": "c-BN", "semiconductor_face": "(001)", "contact": "LaPd3", "contact_structure": "relaxed from COD 1523422", "contact_space_group": "Pm-3m", "spin": "none, so any magnetic order is left out", "terminating_element": null, "segregated_element": null, "method": "Periodic cells of alternating semiconductor and contact, each with two interfaces and its own orientation of the contact, which takes the strain. The learned potential PET-MAD chose each cell's endings and arrangement. Our DFT code then relaxed all but the semiconductor's middle in r²SCAN (PAW, 480 eV). A barrier joins r²SCAN's Fermi level to the bulk's HSE06 band edges through the electrostatic potential in that middle, with spin–orbit coupling in the valence edge. It and the interface energy are means of the cell's two interfaces. The interface energy is against the bulk semiconductor and the strained contact, whose strain energy is the learned potential's, at the chemical potentials given, which are in the middle of any range that is left free, and against the pure element for any added atoms. That with no reservoir has each cell at the potentials that favour it least, of those that the two crystals allow. A relaxation has settled once its forces are under 0.12 eV/Å and the next step promises under 0.03 eV, or once they are under 0.35 eV/Å and two steps have gained under 0.03 eV.", "check_against_measurements": {"summary": "This method failed its comparison with measurements on such contacts. Against published electron barriers of 13 contacts on GaN and AlN, it was 1.16 eV off (root mean square), though studies of n-type and p-type layers differ by more than that among themselves. Within one study, the difference between two contacts was 1.00 eV off, which is worse than the 0.42 eV of predicting none. AlGaN₂, BN, most compounds and interface energies are unchecked. That comparison came before the search was made to favour stoichiometric faces, and a rerun of most of its cases was still worse than predicting none. The calculated gaps of GaN and AlN are 3.15 and 5.61 eV, against a measured 3.43 (Liu et al., MRS Proceedings) and 6.02 (Physical Review B 82, 075208, 2010). So these values are this method's, and aren't known to be a real contact's.", "properties": {}}, "notes": ["with one cell, the barrier is that of the arrangement found, and another search could give a different one", "every interface is clean and at 0 K; the search lets the outer 3 to 4 Å of each crystal mix, which for a reactive metal can take up most or all of the contact, as that may be only 11 Å thick", "the search is short and can miss the lowest arrangement, and the barriers have no image lowering or band bending", "the k-mesh is shifted to leave out the zone's centre, so states at a band's very edge aren't sampled; a negative barrier means that the Fermi level lies in the band, and its size is rough", "VASP supplied the band edges' small steps from the k-mesh to the true extrema, and the spin–orbit shift", "in choosing the cells, any more or less N than a stoichiometric face has was priced at whichever end of the semiconductor's range of chemical potentials favours it least"], "electron_barrier_eV": 3.61, "hole_barrier_eV": 2.18, "hse06_band_gap_eV": 5.78, "interface_energy_J_per_m2": 3.79, "interface_energy_with_no_reservoir_J_per_m2": 4.47, "values_are": "means over the cells", "cells_without_a_result": 0, "barrier_standard_error_eV": 0.4, "barrier_standard_error_is": "from the difference between a cell's two interfaces", "chemical_potentials_against_the_elements_eV": {"B": -1.32, "N": -1.32, "La": -1.66, "Pd": -0.55}, "cells": [{"contact_face": "(100)", "contact_strains_percent": [-3.8, -3.8], "area_angstrom2": 32.6, "formula": "B48La8N48Pd19", "electron_barrier_eV": 3.61, "hole_barrier_eV": 2.18, "interface_energy_J_per_m2": 3.79, "rough_electron_barriers_at_the_semiconductors_upper_and_lower_faces_from_the_field_in_its_middle_eV": [3.21, 4.0], "k_mesh": [6, 6, 1], "largest_force_eV_per_angstrom": 0.302, "relaxation_settled": true, "thickest_mixed_layer_angstrom": 0.0, "contact_atoms": 27, "contact_atoms_over_3.6_angstrom_from_the_semiconductors": 20, "structure_from_the_learned_potential": {"lattice_angstrom": [[2.555, 5.11, 0.0], [-5.11, 2.555, 0.0], [0.675, 1.889, 33.5]], "species": ["Pd", "Pd", "Pd", "Pd", "Pd", "Pd", "La", "La", "B", "B", "B", "N", "N", "N", "N", "N", "B", "B", "B", "B", "B", "N", "N", "N", "N", "N", "B", "B", "B", "B", "B", "N", "N", "N", "N", "N", "B", "B", "B", "B", "B", "N", "N", "N", "N", "N", "B", "B", "B", "B", "B", "N", "N", "N", "N", "N", "B", "B", "B", "B", "B", "N", "N", "N", "N", "N", "B", "B", "B", "B", "B", "N", "N", "N", "N", "N", "B", "B", "B", "B", "B", "N", "N", "N", "N", "N", "B", "B", "B", "B", "B", "N", "N", "N", "N", "N", "B", "B", "B", "B", "B", "N", "N", "N", "La", "La", "Pd", "Pd", "Pd", "Pd", "Pd", "Pd", "Pd", "La", "La", "Pd", "Pd", "Pd", "Pd", "Pd", "Pd", "La", "La"], "cartesian_positions_angstrom": [[-2.578, 2.544, -11.135], [-0.024, 1.276, -11.022], [1.264, 3.824, -10.896], [-1.298, 5.092, -10.903], [-4.168, 2.299, -8.988], [-1.0, 2.79, -8.98], [0.408, 5.338, -8.46], [-3.017, 4.865, -8.448], [-2.534, 2.554, -7.096], [-4.88, 2.522, -7.061], [-0.262, 2.58, -7.055], [0.0, 1.274, -6.351], [0.008, 3.767, -6.304], [-2.564, 6.447, -6.301], [-2.544, 1.319, -6.288], [-2.568, 3.786, -6.286], [1.278, 3.831, -5.43], [-1.272, 6.368, -5.435], [-1.282, 3.853, -5.433], [-1.319, 1.27, -5.378], [-3.791, 3.838, -5.38], [-1.278, 5.111, -4.518], [-3.825, 5.109, -4.505], [1.268, 5.108, -4.504], [-1.27, 2.554, -4.494], [-3.839, 2.555, -4.496], [-0.004, 5.109, -3.61], [-2.554, 2.555, -3.602], [-2.552, 5.112, -3.61], [-0.002, -0.001, -3.606], [0.004, 2.557, -3.605], [0.0, 6.387, -2.71], [-2.555, 3.832, -2.71], [-2.555, 6.387, -2.71], [0.0, 1.278, -2.71], [0.0, 3.832, -2.71], [1.278, 3.832, -1.807], [-1.278, 1.278, -1.807], [-1.278, 3.832, -1.807], [-1.278, 6.387, -1.807], [-3.832, 3.832, -1.807], [1.278, 5.11, -0.903], [-1.278, 2.555, -0.903], [-1.278, 5.11, -0.903], [-3.832, 2.555, -0.903], [-3.832, 5.11, -0.903], [-2.555, 5.11, 0.0], [0.0, 0.0, 0.0], [0.0, 2.555, 0.0], [0.0, 5.11, 0.0], [-2.555, 2.555, 0.0], [-2.555, 6.387, 0.903], [0.0, 1.278, 0.903], [0.0, 3.832, 0.903], [0.0, 6.387, 0.903], [-2.555, 3.832, 0.903], [-1.278, 3.832, 1.807], [-1.278, 6.387, 1.807], [-3.832, 3.832, 1.807], [1.278, 3.832, 1.807], [-1.278, 1.278, 1.807], [-1.278, 5.11, 2.71], [-3.832, 2.555, 2.71], [-3.832, 5.11, 2.71], [1.278, 5.11, 2.71], [-1.278, 2.555, 2.71], [0.0, 2.56, 3.612], [0.002, 5.11, 3.608], [-2.554, 2.556, 3.607], [-2.555, 5.122, 3.605], [0.001, 0.005, 3.608], [-2.548, 3.84, 4.506], [-2.562, 6.394, 4.513], [0.001, 6.387, 4.508], [0.001, 3.837, 4.515], [-0.001, 1.281, 4.513], [-1.281, 6.391, 5.401], [-1.272, 3.838, 5.414], [-1.28, 1.273, 5.414], [-3.828, 3.846, 5.406], [1.279, 3.836, 5.424], [-3.844, 2.57, 6.299], [-1.269, 2.551, 6.31], [-1.287, 5.12, 6.314], [1.273, 5.102, 6.331], [-3.814, 5.116, 6.335], [-2.568, 2.562, 7.164], [0.033, 2.521, 7.21], [-0.03, 5.105, 7.218], [-0.008, 0.017, 7.231], [-2.53, 5.128, 7.26], [-0.024, 6.397, 8.07], [0.016, 1.273, 8.115], [-2.519, 3.847, 8.148], [-0.024, 3.828, 8.142], [-2.533, 6.408, 8.18], [-1.279, 3.362, 8.777], [-1.232, 6.73, 8.89], [-1.299, 1.345, 8.943], [1.214, 3.874, 9.163], [-3.81, 3.88, 9.221], [-3.67, 2.535, 9.968], [1.172, 5.284, 9.964], [1.228, 2.601, 10.008], [-1.191, 2.434, 11.386], [-2.523, 6.428, 11.556], [-0.066, 5.046, 11.854], [-1.912, 4.403, 13.817], [-0.616, 0.623, 13.83], [0.634, 3.152, 13.858], [-3.163, 1.875, 13.86], [0.018, 5.071, 16.061], [-3.825, 3.791, 15.998], [-1.267, 2.523, 15.987], [-2.538, 6.337, 15.968], [0.656, 3.152, 18.164], [-3.183, 1.88, 18.163], [-1.903, 4.434, 18.174], [-0.622, 0.598, 18.16], [0.017, 5.083, 20.304], [-3.824, 3.781, 20.309], [-1.255, 2.503, 20.348], [-2.55, 6.359, 20.351]]}, "structure_relaxed_in_r2scan": {"lattice_angstrom": [[2.555, 5.11, 0.0], [-5.11, 2.555, 0.0], [0.646, 1.897, 33.536]], "species": ["Pd", "Pd", "Pd", "Pd", "Pd", "Pd", "La", "La", "B", "B", "B", "N", "N", "N", "N", "N", "B", "B", "B", "B", "B", "N", "N", "N", "N", "N", "B", "B", "B", "B", "B", "N", "N", "N", "N", "N", "B", "B", "B", "B", "B", "N", "N", "N", "N", "N", "B", "B", "B", "B", "B", "N", "N", "N", "N", "N", "B", "B", "B", "B", "B", "N", "N", "N", "N", "N", "B", "B", "B", "B", "B", "N", "N", "N", "N", "N", "B", "B", "B", "B", "B", "N", "N", "N", "N", "N", "B", "B", "B", "B", "B", "N", "N", "N", "N", "N", "B", "B", "B", "B", "B", "N", "N", "N", "La", "La", "Pd", "Pd", "Pd", "Pd", "Pd", "Pd", "Pd", "La", "La", "Pd", "Pd", "Pd", "Pd", "Pd", "Pd", "La", "La"], "cartesian_positions_angstrom": [[-2.552, 2.545, -11.148], [0.001, 1.26, -11.078], [1.274, 3.814, -10.932], [-1.278, 5.099, -10.92], [-4.174, 2.318, -9.011], [-0.914, 2.775, -9.014], [0.41, 5.315, -8.46], [-2.939, 4.89, -8.46], [-2.591, 2.542, -7.105], [-4.858, 2.527, -7.071], [-0.23, 2.56, -7.076], [-0.003, 1.265, -6.348], [0.011, 3.751, -6.328], [-2.566, 6.446, -6.324], [-2.548, 1.309, -6.304], [-2.571, 3.782, -6.303], [1.276, 3.83, -5.441], [-1.272, 6.368, -5.445], [-1.284, 3.847, -5.453], [-1.329, 1.263, -5.39], [-3.784, 3.844, -5.383], [-1.282, 5.106, -4.532], [-3.824, 5.116, -4.509], [1.267, 5.103, -4.512], [-1.275, 2.552, -4.513], [-3.836, 2.555, -4.504], [-0.005, 5.109, -3.621], [-2.551, 2.555, -3.613], [-2.552, 5.11, -3.618], [0.003, -0.0, -3.618], [-0.008, 2.555, -3.62], [0.0, 6.387, -2.71], [-2.555, 3.832, -2.71], [-2.555, 6.387, -2.71], [0.0, 1.278, -2.71], [0.0, 3.832, -2.71], [1.278, 3.832, -1.807], [-1.278, 1.278, -1.807], [-1.278, 3.832, -1.807], [-1.278, 6.387, -1.807], [-3.832, 3.832, -1.807], [1.278, 5.11, -0.903], [-1.278, 2.555, -0.903], [-1.278, 5.11, -0.903], [-3.832, 2.555, -0.903], [-3.832, 5.11, -0.903], [-2.555, 5.11, 0.0], [0.0, 0.0, 0.0], [0.0, 2.555, 0.0], [0.0, 5.11, 0.0], [-2.555, 2.555, 0.0], [-2.555, 6.387, 0.903], [0.0, 1.278, 0.903], [0.0, 3.832, 0.903], [0.0, 6.387, 0.903], [-2.555, 3.832, 0.903], [-1.278, 3.832, 1.807], [-1.278, 6.387, 1.807], [-3.832, 3.832, 1.807], [1.278, 3.832, 1.807], [-1.278, 1.278, 1.807], [-1.278, 5.11, 2.71], [-3.832, 2.555, 2.71], [-3.832, 5.11, 2.71], [1.278, 5.11, 2.71], [-1.278, 2.555, 2.71], [0.002, 2.554, 3.605], [0.001, 5.104, 3.608], [-2.556, 2.556, 3.605], [-2.556, 5.105, 3.607], [0.004, -0.006, 3.607], [-2.559, 3.83, 4.519], [-2.557, 6.382, 4.518], [-0.001, 6.385, 4.511], [0.0, 3.826, 4.52], [-0.002, 1.276, 4.515], [-1.28, 6.392, 5.407], [-1.278, 3.839, 5.413], [-1.281, 1.274, 5.41], [-3.833, 3.844, 5.418], [1.281, 3.835, 5.422], [-3.836, 2.567, 6.308], [-1.274, 2.551, 6.304], [-1.287, 5.118, 6.318], [1.268, 5.106, 6.325], [-3.818, 5.122, 6.337], [-2.565, 2.557, 7.176], [0.03, 2.523, 7.218], [-0.028, 5.102, 7.223], [-0.008, 0.016, 7.235], [-2.534, 5.129, 7.269], [-0.03, 6.388, 8.079], [0.005, 1.272, 8.124], [-2.518, 3.845, 8.145], [-0.012, 3.831, 8.145], [-2.537, 6.41, 8.185], [-1.272, 3.374, 8.781], [-1.234, 6.724, 8.911], [-1.306, 1.326, 8.966], [1.219, 3.866, 9.167], [-3.817, 3.88, 9.226], [-3.671, 2.53, 9.984], [1.152, 5.286, 9.989], [1.245, 2.604, 10.019], [-1.262, 2.443, 11.444], [-2.57, 6.46, 11.595], [-0.096, 5.041, 11.799], [-1.949, 4.414, 13.78], [-0.631, 0.639, 13.843], [0.606, 3.164, 13.856], [-3.19, 1.881, 13.859], [0.012, 5.087, 15.996], [-3.837, 3.796, 15.952], [-1.277, 2.539, 16.02], [-2.552, 6.344, 16.007], [0.646, 3.159, 18.167], [-3.195, 1.887, 18.169], [-1.915, 4.442, 18.167], [-0.634, 0.605, 18.17], [0.01, 5.083, 20.348], [-3.835, 3.792, 20.348], [-1.273, 2.509, 20.36], [-2.552, 6.368, 20.364]]}}], "notes_on_the_results": {"notes": ["the search could add or remove atoms at the chemical potentials given, as if from a reservoir, and the interface energy includes what that gained; had the two crystals been their only source, with pure elements left over, the same cells would give 4.47 J/m², or less if those elements reacted in turn"]}, "run_times": ["structure search with the learned potential PET-MAD (123 atoms): 814 s on 16 vCPUs (AMD EPYC).", "r²SCAN relaxation in our DFT code (123 atoms): 89 s on 16 vCPUs (Intel Xeon).", "r²SCAN single point in our DFT code (123 atoms): 535 s on 16 vCPUs (Intel Xeon)."]}